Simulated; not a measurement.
{"formula": "CsSmS2", "space_group": "R-3m", "property": "infrared spectrum", "method": {"name": "r²SCAN+rVV10, from the harmonic vibrations at Γ and the Born charges, with the response to a field in r²SCAN", "program": "our DFT code", "known_error": "In our tests of r²SCAN on 200 measured infrared and Raman lines of 41 crystals, half of the frequencies were within 1.6% and nine in ten within 7%, soft ones worst, but no intensity was compared with a measurement; none of those tests used our PAW files with 4f in the core."}, "notes": ["By symmetry, the optical modes are A1g + Eg, seen in Raman spectra alone; and 2A2u + 2Eu, seen in infrared spectra alone.", "Only a few kinds of bond are examined in naming a mode's motion, so it may also stretch others.", "The lines are at their harmonic, transverse frequencies. Stability away from Γ wasn't calculated. Intensities are areas, averaged over directions and for a mole of the formula as it's written. A relative one has the largest as 100, and is null where symmetry forbids the line. Brackets give the direction of the field that is absorbed. Only the main shares of the kinetic energy are given.", "The remaining notes are on the crystal's structure and ground state.", "Sm is calculated as trivalent, with its 4f electrons held in the core, so their moment and levels are left out. Its PAW file is pslibrary's, regenerated with an added f projector that was set by agreement with VASP.", "Sm's empty 4f level may really lie below the conduction band, and narrow the gap.", "The gap in r²SCAN+rVV10 is usually too narrow, unless a real 4f level lies inside it."], "values": {"infrared_active_lines": 4, "strongest_line_cm-1": 168, "its_intensity_km_per_mol": 1190, "total_intensity_km_per_mol": 1523, "highest_polar_longitudinal_frequency_cm-1": 287, "lines": [{"frequency_cm-1": 59, "symmetry": "Eu (⊥ c)", "relative_intensity": 0, "raman_active": false, "kinetic_energy": "Cs 61%, Sm 34%"}, {"frequency_cm-1": 106, "symmetry": "A2u (∥ c)", "relative_intensity": 5, "raman_active": false, "kinetic_energy": "Cs 62%, Sm 25%"}, {"frequency_cm-1": 168, "symmetry": "Eu (⊥ c)", "relative_intensity": 100, "raman_active": false, "kinetic_energy": "S 76%, Sm 23%", "motion": "stretches Sm–S"}, {"frequency_cm-1": 210, "symmetry": "Eg", "relative_intensity": null, "raman_active": true, "kinetic_energy": "S 100%", "motion": "stretches Sm–S"}, {"frequency_cm-1": 229, "symmetry": "A2u (∥ c)", "relative_intensity": 23, "raman_active": false, "kinetic_energy": "S 68%, Sm 32%", "motion": "stretches Sm–S"}, {"frequency_cm-1": 270, "symmetry": "A1g", "relative_intensity": null, "raman_active": true, "kinetic_energy": "S 100%"}]}, "structure": {"cell": {"a": 4.146, "c": 24.129}, "sites": [["Cs", "3a", 0, 0, 0], ["Sm", "3b", 0, 0, 0.5], ["S", "6c", 0, 0, 0.2288]], "relaxed_in": "r²SCAN+rVV10", "starting_structure": "a calculated one from the Materials Project"}, "ground_state": {"method": "r²SCAN+rVV10", "program": "our DFT code", "energy_above_hull_meV_per_atom": 0, "magnetic_order_without_4f_moments": "none"}, "notes_on_the_results": {"notes": ["The Born charges, as means over directions and each element's atoms, are 1.43 for Cs, 3.65 for Sm and −2.54 for S. A line's dipole needn't follow from the mean Born charges, since their principal values run from 1.09 to 2.10 for Cs and from 2.12 to 4.41 for Sm."]}, "run_times": {"this_property": ["Our DFT code, r²SCAN+rVV10 finite-difference Γ-point phonons with their ground state (4 atoms, 196 k-points): 78 s on 16 vCPUs (AMD EPYC).", "Our DFT code, r²SCAN DFPT permittivity and Born charges with their ground state (4 atoms, 196 k-points, 256-point k-mesh for the field's response in a reduced basis, 672-point k-mesh for the sum of the electric susceptibility): 98 s on 4 vCPUs (AMD EPYC).", "Together these used 27 vCPU-minutes."]}}